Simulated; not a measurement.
{"subject": "Segregation of Ta in place of Sc to the Σ5 (210)[001] symmetric tilt boundary of Al3Sc (L12)", "series": ["Guests in place of Sc at the Σ5 (210)[001] symmetric tilt boundary of Al3Sc (L12), in which the guest changes", "Ta in place of Sc at the grain boundaries of Al3Sc (L12), in which the boundary changes"], "method": "Plane-wave PAW r²SCAN, at a cutoff of 330 eV, with no spin–orbit coupling, zero-point energy or entropy. The periodic cell has 168 sites and one guest for every 1.12 nm² of the boundary, 9.1 Å from its images. Its size is fixed, and its second boundary, whose atoms are held, is 13.2 Å away. The learned potential PET-MAD proposed forms at the boundary from 23 starts. r²SCAN relaxed 2 of those forms, mostly the likeliest to be lowest. The perfect crystal, in a cell of 108 sites, was searched likewise. Throughout, the perfect crystal included, the guest replaces one Sc atom. It may prefer another sort of site, which isn't compared here. A guest beside a vacancy wasn't tried, and a large one may lie lower there. Relaxations ran to 0.015 eV/Å, looser than the program's default, on 3 k-points with a Gaussian smearing of 0.25 eV. Each energy is a single point on 18 k-points, at a smearing of 0.15 eV, with a search for lower electronic states, extrapolated to no smearing. In those the program solves a few k-points and interpolates to the rest, which isn't its default, and the search's trials take a coarser mesh. The other cells' meshes are about as dense. The other methods are such single points on r²SCAN's lowest structures, scaled to their own volume of Al3Sc: PBEsol (300 eV, lengths × 0.9961) and RPBE (300 eV, lengths × 1.0128). Neighbours are an element's atoms up to 1.25 times as far as its nearest. A Bader charge is left out where the program warned that the basins are ill-defined. A segregation energy is a form's energy less that of the guest's lowest form in the perfect crystal, so a negative one means that the boundary binds it. Whether the guest would dissolve or precipitate isn't tested.", "known_errors": "In our tests on 6 cases in conducting compounds, twice the area moved the lowest segregation energy by 0.03 eV on average (3% of the mean size, and at most 0.05 eV), and the change in the work of separation by 0.02 eV on average (2% of the mean size, and at most 0.03 eV). Harder searches on other potentials found a form over 0.05 eV lower, in the bulk or at the boundary, in 1 of 20 random cases, and on the faces in 1 of 20. The wider cells were of NiAl, RuAl and TiN, the searches were in those, ZrN and TaN, and neither had a silicide or an antisite.", "lab_check": "Too few measurements could be compared to pass or fail our segregation energies in conducting compounds. Against the only one, a loosely measured free energy in NiAl, r²SCAN bound the guest too strongly, by 438% of the measured size.", "clean_boundary": {"method": "r²SCAN", "crystal": "L12", "sigma": 5, "disorientation_deg": 36.87, "energy_J_m2": 0.9, "excess_volume_A": 0.41, "work_of_separation_J_m2": 2.28, "roomiest_hole_radius_A": 2.34, "roomiest_hole_radius_in_the_bulk_A": 2.04, "repeat_in_coincidence_cells": 1, "found_by": "A search of 1,721 trials on interatomic potentials, ranked by the learned PET-MAD, varied the grains' slide, the boundary's number of atoms and its repeat, at the crystal's composition. r²SCAN relaxed the lowest candidates, and this is the lowest of those that ended soundly, or the simplest that ties with it. Another form lies within 3% of its energy."}, "in_the_perfect_crystal": [{"form": "in place of Sc", "r²SCAN": {"site_without_the_guest": {"neighbours": "12 Al at a mean 2.89 Å", "Voronoi_volume_A3": 17.1}, "guest_to_neighbours_A": {"Al": [2.86, 2.86, 2.86, 2.86, 2.86, 2.86, 2.86, 2.86, 2.86, 2.86, 2.86, 2.86]}, "guest_Voronoi_volume_A3": 16.6, "largest_move_of_the_host_A": 0.03, "guest_Bader_charge_e": -0.65}}], "at_the_boundary": [{"form": "in place of Sc, 3.0 Å from the plane (the tightest site)", "such_places_per_nm2": 5.36, "r²SCAN": {"site_without_the_guest": {"neighbours": "11 Al at a mean 2.89 Å", "Voronoi_volume_A3": 18.4}, "guest_to_neighbours_A": {"Al": [2.75, 2.8, 2.8, 2.81, 2.81, 2.81, 2.81, 2.85, 2.85, 2.86, 2.9]}, "guest_Voronoi_volume_A3": 17.1, "largest_move_of_the_host_A": 0.13, "segregation_energy_eV": -0.14}}, {"form": "in place of Sc, 0.9 Å from the plane (the roomiest site)", "such_places_per_nm2": 5.36, "r²SCAN": {"site_without_the_guest": {"neighbours": "13 Al at a mean 3.08 Å and 7 Sc at a mean 4.34 Å", "Voronoi_volume_A3": 20.7}, "guest_off_that_site_A": 0.39, "guest_to_neighbours_A": {"Al": [2.77, 2.81, 2.81, 2.84, 2.85, 2.85, 2.89, 2.89, 2.99, 2.99]}, "guest_Voronoi_volume_A3": 19.0, "largest_move_of_the_host_A": 0.23, "segregation_energy_eV": 0.68}}], "lowest_form": {"segregation_energy_eV": {"r²SCAN": -0.14, "PBEsol": -0.14, "RPBE": -0.14}, "agreement": "The methods agree on the sign. In r²SCAN, PBEsol and RPBE the boundary binds the guest. They span 0.00 eV, or 0% of the largest."}, "cohesion": {"method": "The cell is parted at the weakest cut that was found for the clean boundary (others may be as weak) by 13 Å of vacuum, with a dipole correction, and relaxed. The change in the work of separation is the guest's energy on the faces less that in its lowest form at the boundary (Rice and Wang's measure), so a positive one strengthens it and a negative one embrittles it. This is ideal brittle parting, with no plasticity, and it matters only as far as the guest gathers there. r²SCAN relaxed 2 of the potential's forms on the faces.", "lab_check": "Too few measurements could be compared to pass or fail our changes to cohesion in conducting compounds. r²SCAN had the right sign for 0 of 2 guests that mechanical tests find to strengthen NiAl's boundaries, or for 2 of 2 with the guest left where the cut finds it. No other compound was checked.", "with_the_guest_in_its_lowest_form_on_or_just_under_either_face": {"form": "in place of Sc, 2.9 Å beneath the outermost plane of a face that ends in Al", "r²SCAN": {"site_without_the_guest": {"neighbours": "11 Al at a mean 2.88 Å", "Voronoi_volume_A3": 18.4}, "guest_to_neighbours_A": {"Al": [2.75, 2.79, 2.79, 2.81, 2.81, 2.82, 2.82, 2.84, 2.86, 2.89, 2.9]}, "guest_Voronoi_volume_A3": 17.0, "largest_move_of_the_host_A": 0.12, "guest_Bader_charge_e": -0.86, "change_in_work_function_eV": -0.01, "segregation_energy_eV": -0.36}, "change_in_work_of_separation_eV_per_guest": {"r²SCAN": -0.22, "PBEsol": -0.2, "RPBE": -0.19}, "at_this_coverage": {"r²SCAN": {"J_m2": -0.03, "percent_of_the_clean_work": -1.4}}, "agreement": "The methods agree on the sign. In r²SCAN, PBEsol and RPBE it lowers the work of separation of the boundary. They span 0.03 eV, or 14% of the largest."}, "with_the_guest_left_where_that_cut_finds_it": "the same form"}, "structure": {"about": "The lowest form at the boundary, relaxed in r²SCAN, in Å, from the guest outwards. The boundary is normal to z.", "cell": [[12.26, 0.0, 0.0], [0.0, 9.138, 0.0], [0.0, 0.0, 26.415]], "atoms": "Ta 0.00 0.00 0.00; Al 0.00 0.88 -2.60; Al -1.96 0.86 1.82; Al 1.96 0.86 1.82; Al 2.03 -0.93 -1.70; Al -2.03 -0.93 -1.70; Al -2.03 1.79 -0.77; Al 2.03 1.79 -0.77; Al 1.97 -1.85 0.89; Al -1.98 -1.85 0.89; Al 0.00 -2.77 -0.71; Al 0.00 2.67 1.15; Sc 0.00 -1.86 -3.49; Sc 0.00 3.62 -1.63; Sc 4.08 -0.04 0.14; Sc -4.08 -0.04 0.14; Sc 0.00 1.01 4.00; Al -2.07 -1.17 3.41; Al 2.07 -1.17 3.41; Sc 0.00 -3.49 2.28; Al -2.04 2.70 -3.48; Al 2.05 2.70 -3.48; Al -2.05 -0.03 -4.43; Al 2.01 3.38 2.89; Al 2.05 -0.03 -4.43; Al -2.02 3.38 2.89; Al -4.08 0.88 -2.59; Al 4.08 0.88 -2.59; Al -2.04 -3.69 -2.52; Al 2.04 -3.69 -2.52; Al 4.06 -2.80 -0.69; Al -4.06 -2.80 -0.69; Al -2.02 4.55 0.27; Al 2.02 4.55 0.27; Al 4.06 2.68 1.20; Al -4.06 2.68 1.21; Al 0.00 -1.90 5.07; Sc 0.00 1.80 -5.33; Sc -4.07 3.60 -1.60; Sc 4.07 3.60 -1.60; Sc -4.08 -1.87 -3.47; Sc 4.08 -1.87 -3.47; Sc -4.05 1.05 3.97; Sc 4.05 1.06 3.97; Sc -4.04 -3.51 2.25; Sc 4.05 -3.51 2.25; Al -2.04 -3.66 4.41; Al 2.04 -3.66 4.41; Al 0.00 4.53 -4.38; Al -2.04 -2.80 -5.27; Al 2.05 -2.80 -5.27; Al -2.04 2.61 5.38; Al 2.04 2.61 5.38; Al 0.00 -0.94 -6.25; Al -2.04 -0.07 6.00; Al 2.05 -0.07 6.00; Al 6.13 -0.94 -1.68; Al -6.13 1.79 -0.75; Al 6.13 0.96 1.86; Al 6.13 -1.95 0.87; Al 4.09 -1.89 5.06; Al -4.09 -1.89 5.07; Sc 4.09 1.80 -5.33; Sc -4.09 1.80 -5.33; Al -6.13 -1.14 3.35; Al 0.00 1.73 6.96; Al 2.04 3.61 -6.20; Al -2.04 3.61 -6.19; Al 4.09 4.52 -4.36; Al -4.09 4.53 -4.36; Al -4.09 -0.94 -6.25; Al 4.09 -0.94 -6.25; Al -6.13 2.71 -3.47; Al -2.04 0.87 -7.22; Al 2.05 0.87 -7.22; Al 6.13 -0.04 -4.43; Al -6.13 -3.70 -2.51; Al 6.13 3.43 2.91; Sc 0.00 4.50 6.12; Al 6.13 4.51 0.28; Al -2.05 -2.81 7.02; Al 2.05 -2.81 7.02; Sc 0.00 -1.00 7.88; Sc 0.00 -3.71 -7.11; Al -4.08 1.73 6.95; Al 4.08 1.73 6.95; Al -2.04 -1.81 -7.82; Al 2.05 -1.81 -7.82; Al -6.13 -3.61 4.38; Al -6.13 2.59 5.37; Al -6.13 -2.81 -5.26; Al -6.13 -0.07 5.98; Al 0.00 2.67 -8.15; Sc 4.10 4.50 6.11; Sc -4.10 4.50 6.11; Sc -4.09 -1.00 7.88; Sc 4.09 -1.00 7.88; Al 2.05 3.59 7.95; Al -2.05 3.60 7.95; Sc -4.09 -3.71 -7.10; Sc 4.09 -3.71 -7.10; Al 2.04 0.84 8.78; Al -2.04 0.84 8.78; Sc 0.00 -0.26 -9.20; Al 6.13 3.61 -6.19; Al -4.09 2.67 -8.15; Al 4.09 2.67 -8.15; Al -6.13 0.86 -7.22; Al 0.00 -3.72 8.85; Al -6.13 -2.81 7.02; Al -2.04 4.41 -8.81; Al 2.04 4.41 -8.81; Sc -4.09 -0.26 -9.20; Sc 4.09 -0.26 -9.20; Sc 0.00 2.67 9.74; Al -6.13 -1.81 -7.82; Al 2.04 -1.90 9.74; Al -2.04 -1.90 9.74; Al -2.04 1.94 -9.86; Al 2.04 1.94 -9.86; Al 4.09 -3.73 8.84; Al -4.09 -3.73 8.84; Al 0.00 -0.07 10.63; Al -6.13 3.59 7.94; Al -6.13 0.84 8.78; Al -2.04 -2.63 -10.29; Al 2.04 -2.63 -10.29; Sc -4.09 2.67 9.73; Sc 4.09 2.67 9.73; Al -4.09 -0.07 10.63; Al 4.09 -0.07 10.63; Al -2.04 -0.15 -11.34; Al 2.04 -0.15 -11.34; Al -6.13 4.41 -8.81; Al -6.13 -1.90 9.74; Sc 0.00 4.31 -10.95; Al -6.13 1.94 -9.86; Al -2.04 4.50 10.69; Al 2.04 4.50 10.69; Al -2.04 1.75 11.53; Al 2.04 1.75 11.53; Sc 0.00 -2.79 11.60; Al 0.00 -1.90 -12.00; Al -6.13 -2.63 -10.29; Sc -4.09 4.31 -10.95; Sc 4.09 4.31 -10.95; Sc -4.09 -2.79 11.60; Sc 4.09 -2.79 11.60; Al 2.04 -0.98 12.46; Al -2.04 -0.98 12.46; Al 2.04 2.75 -12.33; Al -2.04 2.75 -12.33; Al -4.09 -1.90 -12.00; Al 4.09 -1.90 -12.00; Al -6.13 -0.15 -11.34; Al 0.00 3.61 12.51; Sc 0.00 0.85 -13.05; Al -6.13 4.50 10.69; Al -6.13 1.75 11.53; Al 2.04 -3.72 -12.94; Al -2.05 -3.72 -12.94; Al -4.09 3.61 12.51; Al 4.09 3.61 12.51; Sc -4.09 0.85 -13.05; Sc 4.09 0.85 -13.05; Al 6.13 -0.98 12.46; Al -6.13 2.75 -12.33; Al 6.13 -3.72 -12.94"}, "run_times": ["relaxations with the learned potential PET-MAD, which propose the guest's sites, 3 runs (108 to 168 atoms): 44 to 362 s each on 16 vCPUs (AMD EPYC, Intel Xeon).", "r²SCAN relaxation, 10 runs (108 to 168 atoms): 29 to 202 s each on 8 vCPUs (AMD EPYC, Intel Xeon).", "r²SCAN single point, with a search for lower electronic states, in the DFT code, 2 runs (108 atoms): 216 to 284 s each on 8 vCPUs (AMD EPYC).", "PBEsol stresses of the perfect crystal, for its lattice, in the DFT code (4 atoms): 5 s on 16 vCPUs (AMD EPYC).", "PBEsol single point, with a search for lower electronic states, in the DFT code, 2 runs (108 atoms): 69 to 84 s each on 8 vCPUs (AMD EPYC).", "RPBE stresses of the perfect crystal, for its lattice, in the DFT code (4 atoms): 5 s on 16 vCPUs (AMD EPYC).", "RPBE single point, with a search for lower electronic states, in the DFT code, 2 runs (108 atoms): 97 to 128 s each on 8 vCPUs (AMD EPYC).", "r²SCAN single point, with a search for lower electronic states, in the DFT code, 4 runs (168 atoms): 23 to 30 s each on one H200.", "PBEsol single point, with a search for lower electronic states, in the DFT code (168 atoms): 16 s on one H100.", "PBEsol single point, with a search for lower electronic states, in the DFT code, 3 runs (168 atoms): 18 to 20 s each on one H200.", "RPBE single point, with a search for lower electronic states, in the DFT code, 3 runs (168 atoms): 16 to 39 s each on one H200.", "RPBE single point, with a search for lower electronic states, in the DFT code (168 atoms): 19 s on one H100.", "r²SCAN single point, with a search for lower electronic states, in the DFT code (168 atoms): 700 s on 16 vCPUs (AMD EPYC)."]}